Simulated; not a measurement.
{"formula": "HSeF", "space_group": "P1", "property": "Bader charges", "method": {"name": "r²SCAN+rVV10, with Bader's analysis of the density", "program": "our DFT code", "known_error": "In our tests on over 100 crystals, our DFT code's and VASP's mean charges of an element differed by 0.01 e in the median, and by about 0.3 e at most, in perchlorates, where our DFT code's match a calculation with all the electrons."}, "notes": ["A Bader charge is not an oxidation state: in a salt it's usually smaller, and in an alloy it also counts how the atoms share the space.", "Our own script averages the atoms' charges, and gives any maximum of the density on a bond between two like atoms of a non-metal or metalloid to those atoms.", "Electrons between the atoms, as in an electride, count as an atom's unless the density has a maximum there."], "caution": "The crystal's structure or ground state is in some doubt; see the notes after the results.", "structure": {"cell": {"a": 3.601, "b": 3.794, "c": 6.701, "alpha": 86.86, "beta": 85.28, "gamma": 88.9}, "sites": [["H", "1a", 0, 0, 0], ["H", "1a", 0.079, 0.4984, 0.0044], ["Se", "1a", 0.268, 0.1743, 0.4484], ["Se", "1a", 0.8141, 0.7503, 0.5562], ["F", "1a", 0.2353, 0.7072, 0.0129], ["F", "1a", 0.8434, 0.216, 0.9916]], "relaxed_in": "r²SCAN+rVV10", "starting_structure": "a calculated one from the Alexandria database"}, "values": {"mean_charges_e": {"H": 0.75, "Se": 0.02, "F": -0.77}, "mean_basin_volumes_Å3": {"H": 0.9, "Se": 27.5, "F": 17.1}}, "ground_state": {"method": "r²SCAN+rVV10", "program": "our DFT code", "energy_above_hull_meV_per_atom": 88, "magnetic_order": "none"}, "notes_on_the_results": {"notes": ["The remaining notes are on the crystal's structure and ground state.", "The ground state's bands, in r²SCAN+rVV10, touch or overlap only slightly, and that functional can close a real gap."]}, "run_times": {"this_property": ["Our DFT code, r²SCAN+rVV10 single point with Bader charges (6 atoms, 448 k-points): 8 s on 16 vCPUs (Intel Xeon)."]}}